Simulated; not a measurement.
{"material": "amorphous Al₀.₈Mg₀.₂O₁.₄ on Ge", "family": "amorphous insulators on silicon, germanium and other cubic channels", "design": {"channel": "Ge", "host": "Al", "guest": "Mg", "share": 0.2, "nitrogen": 0}, "what": "one periodic stack of amorphous Al₀.₈Mg₀.₂O₁.₄ and Ge(001), with two interfaces", "formula": "Al52Mg13Ge88O107", "method": "A stack is periodic, with two abrupt interfaces on Ge(001), and has no native oxide, interlayer, hydrogen or fixed charge. The insulator has just enough extra anions to take the electrons of the faces' cut bonds. The insulator was melted and quenched between the faces by the learned potential PET-MAD, with every mass set to 25 u, under restraints that keep the channel whole, its back bonds free of anions, the anions apart and the film unpolarised. Then r²SCAN relaxed it for up to about eight steps at one k-point, with the channel's inner planes held, and lined up the two sides by the potentials at their atoms. The insulator's edges are medians over 6 cells of the glass alone, which PET-MAD quenched and r²SCAN relaxed. They are from PBE0 with 1/ε∞ of exact exchange, in one snapshot of PET-MAD's zero-point and 300 K vibrations. The channel's edges are HSE06's at r²SCAN's lattice, with the valence edge raised as spin–orbit coupling raises r²SCAN's. The code is our DFT code, but for the channel's lattice and spin–orbit shift and the glass's ε∞, which are VASP's.", "check_against_measurements": {"summary": "This method failed its check, against internal photoemission from one group on 12 channels and photoemission from seven groups on silicon. Between channels, a change in the insulator's conduction edge over the channel's valence edge was 0.68 eV off (root mean square), where 0.5 was allowed and predicting no change gives 0.70. A change of insulator was 0.69 eV off for electrons, against 0.64, and 0.87 for holes, against 0.92. Without silica, both were about twice as far off as predicting no change. Against internal photoemission, the conduction edges of insulators other than silica lay 0.5 eV too low on silicon, on average, and 0.5 eV too high on germanium. Barriers for holes were 0.7 eV too high on average, and Al₂O₃'s and HfO₂'s on silicon 0.9 to 2.3 eV too high. Nine of the alloy channels weren't compared, SiGe among them. The channel's gap, which the barrier for electrons subtracts, is unchecked, as are the density, the permittivity and the bonds.", "properties": {}}, "caveats": ["The potential feels no long-range field, and it sets where the ions near the interface end up, and so the interface's dipole. Melting eight pairs again in r²SCAN moved their mean barriers by up to 0.7 eV, and the standard errors leave that out.", "A stack has a gap if r²SCAN gives it over 0.3 eV at its one k-point. The others are averaged in, and the mean is unsound if they are the majority.", "By our own rule, a cell is partly crystallised if its cations' strongest Bragg peak is over half a perfect crystal's. Glassy ones have 0.15 to 0.4 of it, and some lie between.", "The hybrid's gaps of these glasses can miss those of real films by about 2 eV either way. Silica's is 9.9 eV against a measured 8.9 (Afanas'ev and Stesmans, 2000)."], "against_photoemission": "This very pair wasn't compared. In the check's Al₂O₃ on Ge, the insulator's conduction edge over the channel's valence edge is 0.58 eV above one group's measured value, and the barrier for holes is 0.48 eV above what follows from that group's gap of the insulator. This design may miss by another amount.", "this_stack": {"electron_barrier_ev": 2.941, "hole_barrier_ev": 3.424, "r2scan_gap_at_one_k_point_ev": 0.107}, "mean_of_all_stacks": {"electron_barrier_ev": 2.925, "hole_barrier_ev": 3.44, "percent_with_a_gap": 70.0}, "partly_crystallised": false, "strongest_bragg_peak_of_the_cations": 0.239, "mean_atom_of_the_channel_faces": {"bonds_to_insulator_anions": 2.062, "bonds_to_insulator_cations": 0.125, "bonds_along_the_face": 0.125, "share_with_under_four_bonds": 0.0}, "largest_force_left_ev_angstrom": 0.085, "quench_ps": 13.8, "structure_from_learned_potential": {"lattice_angstrom": [[11.361, 0.0, 0.0], [0.0, 11.361, 0.0], [0.0, 0.0, 33.106]], "sites_fractional": [["Ge", 0.0303, 0.0251, 0.4341], ["Ge", 0.2312, 0.2343, 0.4324], ["Ge", 0.036, 0.5383, 0.433], ["Ge", 0.2532, 0.7536, 0.4377], ["Ge", 0.5038, 0.9832, 0.4319], ["Ge", 0.7348, 0.2385, 0.4327], ["Ge", 0.5314, 0.5345, 0.4361], ["Ge", 0.7495, 0.7224, 0.4236], ["Ge", 0.1267, 0.3788, 0.3901], ["Ge", 0.3765, 0.1207, 0.3907], ["Ge", 0.1346, 0.8791, 0.3902], ["Ge", 0.3811, 0.6326, 0.3918], ["Ge", 0.6243, 0.3823, 0.3903], ["Ge", 0.8813, 0.1293, 0.3907], ["Ge", 0.636, 0.8735, 0.3867], ["Ge", 0.8883, 0.6154, 0.3833], ["Ge", 0.001, 0.2557, 0.3456], ["Ge", 0.254, 0.0015, 0.3447], ["Ge", 0.005, 0.7559, 0.3447], ["Ge", 0.2559, 0.5023, 0.3468], ["Ge", 0.4998, 0.2516, 0.3469], ["Ge", 0.7575, 0.0039, 0.3453], ["Ge", 0.5012, 0.7535, 0.345], ["Ge", 0.7517, 0.4957, 0.3436], ["Ge", 0.125, 0.125, 0.3003], ["Ge", 0.375, 0.375, 0.3003], ["Ge", 0.125, 0.625, 0.3003], ["Ge", 0.375, 0.875, 0.3003], ["Ge", 0.625, 0.125, 0.3003], ["Ge", 0.875, 0.375, 0.3003], ["Ge", 0.625, 0.625, 0.3003], ["Ge", 0.875, 0.875, 0.3003], ["Ge", 0.0, 0.0, 0.2574], ["Ge", 0.25, 0.25, 0.2574], ["Ge", 0.0, 0.5, 0.2574], ["Ge", 0.25, 0.75, 0.2574], ["Ge", 0.5, 0.0, 0.2574], ["Ge", 0.75, 0.25, 0.2574], ["Ge", 0.5, 0.5, 0.2574], ["Ge", 0.75, 0.75, 0.2574], ["Ge", 0.125, 0.375, 0.2145], ["Ge", 0.375, 0.125, 0.2145], ["Ge", 0.125, 0.875, 0.2145], ["Ge", 0.375, 0.625, 0.2145], ["Ge", 0.625, 0.375, 0.2145], ["Ge", 0.875, 0.125, 0.2145], ["Ge", 0.625, 0.875, 0.2145], ["Ge", 0.875, 0.625, 0.2145], ["Ge", 0.0, 0.25, 0.1716], ["Ge", 0.25, 0.0, 0.1716], ["Ge", 0.0, 0.75, 0.1716], ["Ge", 0.25, 0.5, 0.1716], ["Ge", 0.5, 0.25, 0.1716], ["Ge", 0.75, 0.0, 0.1716], ["Ge", 0.5, 0.75, 0.1716], ["Ge", 0.75, 0.5, 0.1716], ["Ge", 0.125, 0.125, 0.1287], ["Ge", 0.375, 0.375, 0.1287], ["Ge", 0.125, 0.625, 0.1287], ["Ge", 0.375, 0.875, 0.1287], ["Ge", 0.625, 0.125, 0.1287], ["Ge", 0.875, 0.375, 0.1287], ["Ge", 0.625, 0.625, 0.1287], ["Ge", 0.875, 0.875, 0.1287], ["Ge", 0.0024, 0.9941, 0.085], ["Ge", 0.2458, 0.26, 0.0868], ["Ge", 0.9935, 0.5018, 0.0838], ["Ge", 0.248, 0.7569, 0.0869], ["Ge", 0.4924, 0.0038, 0.0879], ["Ge", 0.7486, 0.259, 0.0853], ["Ge", 0.4976, 0.5037, 0.0852], ["Ge", 0.7478, 0.7557, 0.0827], ["Ge", 0.1341, 0.3904, 0.0413], ["Ge", 0.3735, 0.1339, 0.0476], ["Ge", 0.1323, 0.8762, 0.0393], ["Ge", 0.3824, 0.6449, 0.0459], ["Ge", 0.6329, 0.3933, 0.0404], ["Ge", 0.8758, 0.127, 0.0472], ["Ge", 0.6118, 0.8882, 0.0432], ["Ge", 0.882, 0.6378, 0.0376], ["Ge", 0.0309, 0.225, 0.0087], ["Ge", 0.2486, 0.0264, 0.0002], ["Ge", 0.0569, 0.7094, 0.9983], ["Ge", 0.2281, 0.5589, 0.0035], ["Ge", 0.5102, 0.248, 0.0064], ["Ge", 0.721, 0.0379, 0.0056], ["Ge", 0.5092, 0.7659, 0.9912], ["Ge", 0.7237, 0.5555, 0.9915], ["O", 0.2836, 0.528, 0.8216], ["O", 0.4227, 0.8471, 0.4445], ["Mg", 0.4475, 0.8668, 0.6617], ["Al", 0.5803, 0.3998, 0.672], ["O", 0.7892, 0.8777, 0.53], ["O", 0.2848, 0.5177, 0.9577], ["Al", 0.3331, 0.3888, 0.8341], ["O", 0.2529, 0.7102, 0.5636], ["O", 0.6897, 0.0881, 0.902], ["Al", 0.6959, 0.4763, 0.8974], ["O", 0.3144, 0.411, 0.5442], ["O", 0.7301, 0.5937, 0.9375], ["O", 0.5909, 0.6327, 0.0026], ["O", 0.9045, 0.8381, 0.8132], ["O", 0.4523, 0.351, 0.8029], ["O", 0.4559, 0.7457, 0.6173], ["O", 0.6598, 0.2355, 0.8302], ["Al", 0.6382, 0.7786, 0.7138], ["O", 0.1265, 0.135, 0.4587], ["O", 0.6854, 0.4178, 0.776], ["Al", 0.8789, 0.3585, 0.6734], ["Al", 0.4001, 0.7664, 0.569], ["Al", 0.9095, 0.8488, 0.498], ["O", 0.0656, 0.6021, 0.6891], ["O", 0.5176, 0.5985, 0.7868], ["Al", 0.9792, 0.584, 0.7355], ["O", 0.5646, 0.7934, 0.9374], ["O", 0.2616, 0.813, 0.4898], ["Mg", 0.2639, 0.7056, 0.8443], ["O", 0.1291, 0.8646, 0.8555], ["O", 0.0396, 0.1149, 0.8312], ["O", 0.4996, 0.0011, 0.4884], ["Al", 0.2011, 0.5669, 0.7143], ["O", 0.1496, 0.9643, 0.5509], ["Al", 0.7754, 0.8729, 0.838], ["Al", 0.7639, 0.5228, 0.7487], ["Al", 0.7911, 0.0104, 0.5558], ["O", 0.2201, 0.2243, 0.6695], ["O", 0.3772, 0.9159, 0.5522], ["O", 0.9769, 0.3824, 0.6311], ["Al", 0.0515, 0.2831, 0.8392], ["Al", 0.0227, 0.7713, 0.836], ["O", 0.3797, 0.9231, 0.764], ["Mg", 0.8086, 0.4573, 0.5028], ["O", 0.7205, 0.8875, 0.7378], ["Al", 0.241, 0.1701, 0.7872], ["O", 0.9033, 0.273, 0.8055], ["Mg", 0.0651, 0.1044, 0.5243], ["Al", 0.9989, 0.3797, 0.5758], ["O", 0.3669, 0.1717, 0.7536], ["O", 0.0063, 0.2795, 0.6948], ["O", 0.5864, 0.5329, 0.647], ["Al", 0.8108, 0.2261, 0.5301], ["O", 0.0988, 0.4928, 0.755], ["Al", 0.1364, 0.359, 0.6563], ["O", 0.1962, 0.3989, 0.6092], ["Mg", 0.8186, 0.7702, 0.7659], ["O", 0.9504, 0.7358, 0.7308], ["O", 0.9422, 0.0386, 0.9126], ["O", 0.2111, 0.2878, 0.8232], ["O", 0.525, 0.0421, 0.8247], ["O", 0.6261, 0.6254, 0.8722], ["O", 0.8874, 0.0695, 0.7562], ["Al", 0.4208, 0.8644, 0.4998], ["O", 0.093, 0.2632, 0.5544], ["O", 0.1114, 0.6799, 0.8082], ["O", 0.2365, 0.4367, 0.6908], ["O", 0.1275, 0.1201, 0.9821], ["Mg", 0.6767, 0.2403, 0.9277], ["O", 0.4966, 0.2558, 0.5146], ["O", 0.0213, 0.7583, 0.5228], ["Al", 0.2965, 0.5548, 0.9071], ["O", 0.2901, 0.3133, 0.471], ["O", 0.6717, 0.7867, 0.8147], ["O", 0.4884, 0.2699, 0.6618], ["O", 0.1398, 0.6427, 0.4514], ["O", 0.4258, 0.1805, 0.8971], ["Al", 0.2385, 0.2979, 0.5703], ["O", 0.7884, 0.4548, 0.8515], ["Al", 0.1451, 0.0151, 0.8523], ["Al", 0.6479, 0.0961, 0.8508], ["O", 0.1236, 0.1985, 0.7541], ["Mg", 0.3616, 0.3209, 0.7031], ["Mg", 0.6866, 0.725, 0.5339], ["O", 0.5036, 0.753, 0.528], ["O", 0.2849, 0.663, 0.7417], ["O", 0.4852, 0.7792, 0.7144], ["O", 0.7753, 0.95, 0.9679], ["Al", 0.3954, 0.7591, 0.7576], ["Mg", 0.3643, 0.1468, 0.6418], ["Mg", 0.008, 0.3291, 0.7513], ["Al", 0.4383, 0.3214, 0.9157], ["O", 0.897, 0.8314, 0.6556], ["O", 0.9698, 0.2487, 0.9608], ["O", 0.3442, 0.4145, 0.8875], ["Al", 0.0317, 0.6278, 0.9123], ["O", 0.8515, 0.7852, 0.456], ["Al", 0.5898, 0.6718, 0.6285], ["O", 0.9043, 0.1102, 0.5445], ["Al", 0.1116, 0.1514, 0.7016], ["Mg", 0.5293, 0.1883, 0.7854], ["O", 0.3832, 0.6761, 0.891], ["O", 0.3079, 0.1632, 0.5828], ["Al", 0.6789, 0.7245, 0.9096], ["Al", 0.9426, 0.3653, 0.926], ["O", 0.2876, 0.9767, 0.6287], ["Al", 0.3381, 0.0619, 0.9082], ["Al", 0.7663, 0.8213, 0.6255], ["Al", 0.9015, 0.1036, 0.8055], ["O", 0.0348, 0.4458, 0.8317], ["O", 0.8806, 0.4627, 0.7182], ["O", 0.4569, 0.0335, 0.6827], ["O", 0.1676, 0.618, 0.8892], ["Al", 0.8017, 0.9864, 0.9173], ["O", 0.4258, 0.309, 0.9688], ["O", 0.0344, 0.0448, 0.6646], ["O", 0.8153, 0.613, 0.5266], ["O", 0.9435, 0.6597, 0.8676], ["O", 0.7828, 0.0288, 0.8326], ["O", 0.3684, 0.7819, 0.9689], ["O", 0.7642, 0.8478, 0.8915], ["O", 0.6889, 0.1213, 0.5382], ["Al", 0.1672, 0.8135, 0.5335], ["O", 0.0243, 0.2752, 0.8913], ["O", 0.3422, 0.0179, 0.9595], ["O", 0.6343, 0.1325, 0.4515], ["O", 0.4805, 0.4858, 0.4822], ["O", 0.8772, 0.577, 0.7835], ["O", 0.7907, 0.3673, 0.9246], ["O", 0.9653, 0.5102, 0.4796], ["Al", 0.1705, 0.9567, 0.6631], ["Al", 0.5568, 0.6896, 0.8263], ["Al", 0.7534, 0.038, 0.7336], ["O", 0.7845, 0.294, 0.4813], ["Al", 0.5729, 0.1355, 0.5017], ["O", 0.3831, 0.9267, 0.8838], ["O", 0.7096, 0.6533, 0.7321], ["Al", 0.2781, 0.0117, 0.5766], ["O", 0.8574, 0.3567, 0.5522], ["Mg", 0.2165, 0.5375, 0.5706], ["Mg", 0.617, 0.1608, 0.6839], ["O", 0.6481, 0.7949, 0.6605], ["O", 0.2698, 0.0463, 0.8207], ["O", 0.9884, 0.9749, 0.4829], ["O", 0.658, 0.6222, 0.4534], ["O", 0.6344, 0.1621, 0.984], ["O", 0.8, 0.9678, 0.6074], ["O", 0.9949, 0.5007, 0.9373], ["Al", 0.7583, 0.3394, 0.8156], ["Al", 0.5256, 0.4539, 0.7711], ["O", 0.7747, 0.0634, 0.6805], ["O", 0.1413, 0.8127, 0.6671], ["O", 0.0457, 0.524, 0.5592], ["O", 0.7003, 0.7189, 0.5936], ["O", 0.0203, 0.7415, 0.9487], ["Al", 0.3664, 0.0329, 0.7266], ["Al", 0.4026, 0.9468, 0.8199], ["Al", 0.1417, 0.5327, 0.8046], ["Al", 0.0479, 0.1412, 0.9228], ["Al", 0.9087, 0.541, 0.8347], ["Al", 0.0131, 0.7522, 0.6826], ["O", 0.5795, 0.3782, 0.9082], ["O", 0.1816, 0.0842, 0.8995], ["O", 0.4166, 0.7802, 0.8166], ["O", 0.5037, 0.4182, 0.7204], ["Al", 0.8884, 0.9964, 0.6541], ["O", 0.2178, 0.0249, 0.7087], ["Al", 0.4121, 0.8054, 0.917], ["O", 0.7249, 0.3305, 0.6741], ["Al", 0.9685, 0.6083, 0.5238], ["Al", 0.4011, 0.3672, 0.5027], ["O", 0.6353, 0.1352, 0.7426]]}, "structure_after_r2scan": {"lattice_angstrom": [[11.361, 0.0, 0.0], [0.0, 11.361, 0.0], [0.0, 0.0, 33.106]], "sites_fractional": [["Ge", 0.0281, 0.0211, 0.4307], ["Ge", 0.2295, 0.2312, 0.4281], ["Ge", 0.0305, 0.5297, 0.4286], ["Ge", 0.2472, 0.7477, 0.4326], ["Ge", 0.4971, 0.9759, 0.428], ["Ge", 0.7305, 0.228, 0.4301], ["Ge", 0.5278, 0.5306, 0.4337], ["Ge", 0.7456, 0.721, 0.4196], ["Ge", 0.125, 0.3738, 0.3868], ["Ge", 0.3752, 0.1174, 0.3889], ["Ge", 0.1315, 0.8768, 0.3878], ["Ge", 0.3792, 0.628, 0.39], ["Ge", 0.6236, 0.3778, 0.3898], ["Ge", 0.8791, 0.1255, 0.3887], ["Ge", 0.6333, 0.8723, 0.3844], ["Ge", 0.884, 0.6123, 0.3808], ["Ge", 0.9981, 0.2527, 0.3437], ["Ge", 0.252, 0.0, 0.3432], ["Ge", 0.0026, 0.7536, 0.3433], ["Ge", 0.2545, 0.5005, 0.345], ["Ge", 0.4987, 0.2495, 0.3457], ["Ge", 0.7552, 0.002, 0.3436], ["Ge", 0.4991, 0.7506, 0.3437], ["Ge", 0.7484, 0.4919, 0.3423], ["Ge", 0.125, 0.125, 0.3003], ["Ge", 0.375, 0.375, 0.3003], ["Ge", 0.125, 0.625, 0.3003], ["Ge", 0.375, 0.875, 0.3003], ["Ge", 0.625, 0.125, 0.3003], ["Ge", 0.875, 0.375, 0.3003], ["Ge", 0.625, 0.625, 0.3003], ["Ge", 0.875, 0.875, 0.3003], ["Ge", 0.0, 0.0, 0.2574], ["Ge", 0.25, 0.25, 0.2574], ["Ge", 0.0, 0.5, 0.2574], ["Ge", 0.25, 0.75, 0.2574], ["Ge", 0.5, 0.0, 0.2574], ["Ge", 0.75, 0.25, 0.2574], ["Ge", 0.5, 0.5, 0.2574], ["Ge", 0.75, 0.75, 0.2574], ["Ge", 0.125, 0.375, 0.2145], ["Ge", 0.375, 0.125, 0.2145], ["Ge", 0.125, 0.875, 0.2145], ["Ge", 0.375, 0.625, 0.2145], ["Ge", 0.625, 0.375, 0.2145], ["Ge", 0.875, 0.125, 0.2145], ["Ge", 0.625, 0.875, 0.2145], ["Ge", 0.875, 0.625, 0.2145], ["Ge", 0.0, 0.25, 0.1716], ["Ge", 0.25, 0.0, 0.1716], ["Ge", 0.0, 0.75, 0.1716], ["Ge", 0.25, 0.5, 0.1716], ["Ge", 0.5, 0.25, 0.1716], ["Ge", 0.75, 0.0, 0.1716], ["Ge", 0.5, 0.75, 0.1716], ["Ge", 0.75, 0.5, 0.1716], ["Ge", 0.125, 0.125, 0.1287], ["Ge", 0.375, 0.375, 0.1287], ["Ge", 0.125, 0.625, 0.1287], ["Ge", 0.375, 0.875, 0.1287], ["Ge", 0.625, 0.125, 0.1287], ["Ge", 0.875, 0.375, 0.1287], ["Ge", 0.625, 0.625, 0.1287], ["Ge", 0.875, 0.875, 0.1287], ["Ge", 0.0035, 0.9911, 0.0846], ["Ge", 0.2467, 0.2574, 0.086], ["Ge", 0.9903, 0.5009, 0.0832], ["Ge", 0.2503, 0.7574, 0.0852], ["Ge", 0.4904, 0.0039, 0.0875], ["Ge", 0.751, 0.2559, 0.0845], ["Ge", 0.5057, 0.4961, 0.0851], ["Ge", 0.7471, 0.7549, 0.0825], ["Ge", 0.1256, 0.381, 0.0407], ["Ge", 0.3695, 0.129, 0.0452], ["Ge", 0.129, 0.8705, 0.0365], ["Ge", 0.3571, 0.6074, 0.0484], ["Ge", 0.6305, 0.3827, 0.0375], ["Ge", 0.8738, 0.1191, 0.0455], ["Ge", 0.61, 0.8862, 0.0428], ["Ge", 0.8742, 0.6341, 0.036], ["Ge", 0.0253, 0.2163, 0.006], ["Ge", 0.2444, 0.0211, 0.9976], ["Ge", 0.0461, 0.7044, 0.9958], ["Ge", 0.2082, 0.545, 0.9994], ["Ge", 0.508, 0.2379, 0.0035], ["Ge", 0.7197, 0.0292, 0.0034], ["Ge", 0.5198, 0.7746, 0.9855], ["Ge", 0.7093, 0.5523, 0.9916], ["O", 0.2719, 0.5067, 0.8171], ["O", 0.4178, 0.8388, 0.4396], ["Mg", 0.4412, 0.8446, 0.6596], ["Al", 0.5667, 0.3795, 0.6686], ["O", 0.7815, 0.8648, 0.525], ["O", 0.2789, 0.5038, 0.9559], ["Al", 0.3206, 0.3684, 0.831], ["O", 0.2465, 0.6955, 0.5576], ["O", 0.6796, 0.0709, 0.8985], ["Al", 0.6852, 0.4604, 0.8945], ["O", 0.3075, 0.3968, 0.5413], ["O", 0.7168, 0.5805, 0.9367], ["O", 0.5756, 0.6343, 0.0011], ["O", 0.8931, 0.8163, 0.8097], ["O", 0.4376, 0.3273, 0.7991], ["O", 0.4455, 0.7289, 0.6128], ["O", 0.6464, 0.2138, 0.8264], ["Al", 0.6256, 0.7564, 0.7114], ["O", 0.1262, 0.1301, 0.4535], ["O", 0.6753, 0.3927, 0.7721], ["Al", 0.8661, 0.3402, 0.6702], ["Al", 0.3929, 0.7531, 0.5645], ["Al", 0.9048, 0.842, 0.4939], ["O", 0.0537, 0.5817, 0.6851], ["O", 0.5137, 0.5705, 0.7868], ["Al", 0.9666, 0.5639, 0.7319], ["O", 0.5595, 0.7863, 0.9315], ["O", 0.2553, 0.8041, 0.4847], ["Mg", 0.2523, 0.6844, 0.8414], ["O", 0.1161, 0.8454, 0.8525], ["O", 0.0265, 0.0954, 0.8279], ["O", 0.4922, 0.9914, 0.4842], ["Al", 0.1884, 0.5465, 0.7112], ["O", 0.1423, 0.9503, 0.5458], ["Al", 0.7654, 0.8535, 0.8348], ["Al", 0.7514, 0.5018, 0.7462], ["Al", 0.7795, 0.9936, 0.5534], ["O", 0.2047, 0.2052, 0.6651], ["O", 0.3687, 0.9027, 0.548], ["O", 0.9642, 0.3659, 0.6279], ["Al", 0.0391, 0.2635, 0.8366], ["Al", 0.0111, 0.7511, 0.8332], ["O", 0.3625, 0.9047, 0.7608], ["Mg", 0.8101, 0.4396, 0.5012], ["O", 0.7086, 0.8659, 0.7343], ["Al", 0.227, 0.1504, 0.784], ["O", 0.8896, 0.2524, 0.8027], ["Mg", 0.0552, 0.0909, 0.5231], ["Al", 0.9947, 0.3663, 0.5737], ["O", 0.3518, 0.1514, 0.7497], ["O", 0.9933, 0.2606, 0.6912], ["O", 0.5675, 0.5098, 0.6415], ["Al", 0.8042, 0.2103, 0.5284], ["O", 0.087, 0.4737, 0.7513], ["Al", 0.1234, 0.341, 0.6535], ["O", 0.1788, 0.3821, 0.605], ["Mg", 0.808, 0.749, 0.7625], ["O", 0.9389, 0.7157, 0.7271], ["O", 0.9322, 0.0241, 0.9107], ["O", 0.1979, 0.268, 0.82], ["O", 0.5125, 0.0199, 0.8213], ["O", 0.6183, 0.6075, 0.8701], ["O", 0.8734, 0.0512, 0.7525], ["Al", 0.4146, 0.8537, 0.4956], ["O", 0.0854, 0.25, 0.5493], ["O", 0.0992, 0.6593, 0.8054], ["O", 0.2263, 0.4177, 0.6871], ["O", 0.1229, 0.1136, 0.9782], ["Mg", 0.6697, 0.2246, 0.9244], ["O", 0.4895, 0.2467, 0.5068], ["O", 0.0157, 0.7473, 0.5171], ["Al", 0.2874, 0.5365, 0.905], ["O", 0.2872, 0.323, 0.4637], ["O", 0.6593, 0.7683, 0.8124], ["O", 0.4743, 0.2498, 0.6586], ["O", 0.1337, 0.6372, 0.4442], ["O", 0.4106, 0.1637, 0.8916], ["Al", 0.2298, 0.2832, 0.5669], ["O", 0.775, 0.4364, 0.8478], ["Al", 0.1314, 0.9961, 0.8498], ["Al", 0.6353, 0.0755, 0.8475], ["O", 0.1106, 0.1786, 0.7504], ["Mg", 0.3503, 0.3009, 0.7014], ["Mg", 0.6789, 0.71, 0.5305], ["O", 0.4965, 0.7418, 0.5233], ["O", 0.2706, 0.6468, 0.7373], ["O", 0.4729, 0.7588, 0.7124], ["O", 0.7627, 0.9359, 0.9651], ["Al", 0.3771, 0.7451, 0.7542], ["Mg", 0.3499, 0.128, 0.6391], ["Mg", 0.9936, 0.3077, 0.7483], ["Al", 0.4303, 0.3026, 0.9112], ["O", 0.8828, 0.8109, 0.6523], ["O", 0.9578, 0.2335, 0.9587], ["O", 0.3342, 0.3976, 0.8843], ["Al", 0.0231, 0.6099, 0.9099], ["O", 0.8524, 0.7856, 0.4498], ["Al", 0.5766, 0.6502, 0.6248], ["O", 0.8944, 0.0924, 0.543], ["Al", 0.0976, 0.1319, 0.6981], ["Mg", 0.5162, 0.1656, 0.7823], ["O", 0.3724, 0.6596, 0.8894], ["O", 0.2998, 0.1486, 0.5782], ["Al", 0.6734, 0.7081, 0.9062], ["Al", 0.9332, 0.3495, 0.9238], ["O", 0.2707, 0.9619, 0.624], ["Al", 0.3258, 0.0449, 0.9047], ["Al", 0.7521, 0.8003, 0.623], ["Al", 0.8886, 0.0849, 0.802], ["O", 0.0215, 0.4253, 0.8278], ["O", 0.8674, 0.4437, 0.7146], ["O", 0.4413, 0.0115, 0.679], ["O", 0.1581, 0.5966, 0.8863], ["Al", 0.7922, 0.9704, 0.9145], ["O", 0.4243, 0.2903, 0.9642], ["O", 0.0193, 0.0259, 0.6604], ["O", 0.8089, 0.6002, 0.5209], ["O", 0.933, 0.6388, 0.865], ["O", 0.7705, 0.0088, 0.8287], ["O", 0.3724, 0.7679, 0.9695], ["O", 0.7595, 0.8305, 0.8885], ["O", 0.6798, 0.1076, 0.5348], ["Al", 0.1614, 0.8006, 0.5287], ["O", 0.0145, 0.2585, 0.8889], ["O", 0.3334, 0.0023, 0.9559], ["O", 0.6288, 0.1204, 0.4469], ["O", 0.4775, 0.4823, 0.4799], ["O", 0.8651, 0.5574, 0.7803], ["O", 0.7817, 0.354, 0.9211], ["O", 0.9629, 0.4996, 0.4754], ["Al", 0.1554, 0.9375, 0.6586], ["Al", 0.5464, 0.6694, 0.8238], ["Al", 0.7388, 0.0172, 0.7307], ["O", 0.7814, 0.2776, 0.4789], ["Al", 0.5669, 0.1247, 0.4976], ["O", 0.3691, 0.9075, 0.881], ["O", 0.6979, 0.6312, 0.7283], ["Al", 0.2686, 0.9975, 0.5726], ["O", 0.8536, 0.341, 0.5493], ["Mg", 0.2079, 0.5236, 0.5674], ["Mg", 0.6043, 0.1413, 0.6808], ["O", 0.6334, 0.7719, 0.6576], ["O", 0.2557, 0.0263, 0.8174], ["O", 0.9837, 0.9705, 0.4791], ["O", 0.648, 0.6275, 0.4487], ["O", 0.6315, 0.1508, 0.9809], ["O", 0.7844, 0.9466, 0.6042], ["O", 0.988, 0.4838, 0.9356], ["Al", 0.7451, 0.3187, 0.813], ["Al", 0.5157, 0.4298, 0.7687], ["O", 0.7589, 0.0421, 0.6773], ["O", 0.1257, 0.7933, 0.6606], ["O", 0.037, 0.5113, 0.5552], ["O", 0.6879, 0.6988, 0.5901], ["O", 0.0147, 0.7274, 0.9451], ["Al", 0.3509, 0.0129, 0.7229], ["Al", 0.3884, 0.9269, 0.817], ["Al", 0.1293, 0.5123, 0.8012], ["Al", 0.0391, 0.1257, 0.9213], ["Al", 0.8966, 0.5211, 0.8317], ["Al", 0.001, 0.732, 0.6789], ["O", 0.5706, 0.359, 0.9026], ["O", 0.1697, 0.0661, 0.8964], ["O", 0.4039, 0.7592, 0.8127], ["O", 0.4936, 0.3983, 0.7175], ["Al", 0.8735, 0.9755, 0.6515], ["O", 0.2034, 0.0048, 0.7039], ["Al", 0.4009, 0.7892, 0.9152], ["O", 0.7121, 0.3111, 0.6694], ["Al", 0.9622, 0.5979, 0.52], ["Al", 0.3954, 0.3621, 0.4991], ["O", 0.6198, 0.113, 0.7389]]}, "definitions": "The barrier for holes is the channel's valence edge less the insulator's, and that for electrons is the insulator's conduction edge less the channel's. By our own rule, the glass's valence edge passes over one filled level for every 20 anions, which in oxides usually puts it 0.2 to 0.7 eV under the highest, and with nitrogen can put it further. Its conduction edge passes over up to as many empty levels that are spread over fewer than ten atoms.", "run_times": ["r²SCAN and HSE06 on the channel's crystal in our DFT code (8 atoms): 44 s on 16 vCPUs (Intel Xeon).", "melt, quench and vibrations of the glass with PET-MAD, 6 runs (120 atoms): 1,024 to 1,135 s each on 4 vCPUs (Intel Xeon).", "r²SCAN relaxation of the glass in our DFT code, 6 runs (120 atoms): 125 to 513 s each on 16 vCPUs (AMD EPYC, Intel Xeon).", "levels of the glass in our DFT code, once with HSE06 and twice with dielectric-dependent PBE0, 6 runs (120 atoms): 179 to 343 s each on 16 vCPUs (AMD EPYC, Intel Xeon).", "melt and quench of the insulator on the channel with PET-MAD, 10 runs (260 atoms): 625 to 1,702 s each on 16 vCPUs (AMD EPYC, Intel Xeon).", "r²SCAN relaxation of the stack in our DFT code, 10 runs (260 atoms): 230 to 518 s each on 16 vCPUs (AMD EPYC, Intel Xeon)."]}